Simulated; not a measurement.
{"formula": "BaCdCl4", "space_group": "P4/nbm", "property": "refractive index and optical absorption", "method": {"name": "r²SCAN+rVV10 by independent particles, moved to HSE06's gap, without excitons, local fields, phonons or spin–orbit coupling", "program": "dft", "known_error": "In our tests on 54 crystals with direct gaps over 1.2 eV, it missed the refractive index measured below the gap by 3% on average, while Abbe numbers were about a quarter too high, and absorption near the edge was often only half the measured."}, "notes": ["The onsets rest on HSE06's gap, which is too narrow in such halides, and leave out excitons, which lower a real edge and so take back part of that error. In our tests on five, that gap lay from 1.5 eV under the measured edge of absorption to 0.3 above it.", "The remaining notes are on the crystal's structure and ground state.", "The gap of a halide in r²SCAN+rVV10 is typically 25 to 35% too narrow, by our tests."], "structure": {"origin_choice": 2, "cell": {"a": 7.247, "c": 6.629}, "sites": [["Ba", "2a", 0.25, 0.25, 0], ["Cd", "2d", 0.75, 0.25, 0.5], ["Cl", "8m", 0.0648, 0.9352, 0.2545]], "relaxed_in": "r²SCAN+rVV10", "starting_structure": "a calculated one from the Alexandria database"}, "values": {"refractive_index_at_long_wavelengths": 1.75, "electronic_permittivity": 3.07, "refractive_index_at_589_nm": 1.78, "refractive_index_at_589_nm_by_polarisation": {"across c": 1.77, "along c": 1.79}, "birefringence_at_long_wavelengths": 0.017, "birefringence_at_589_nm": 0.019, "abbe_number": 40, "onset_of_direct_absorption_at_1_per_μm_eV": 5.47, "onset_above_band_gap_eV": 0.02, "onset_of_direct_absorption_at_10_per_μm_eV": 5.98, "direct_absorption_at_589_nm_per_μm": 0, "efficiency_of_an_ideal_solar_cell_0.5_μm_thick_by_direct_absorption_percent": 0.0}, "ground_state": {"method": "r²SCAN+rVV10", "program": "dft", "energy_above_hull_meV_per_atom": 32, "magnetic_order": "none"}, "notes_on_the_results": {"notes": ["Every transition is moved up by 0.85 eV, which makes the least direct gap 5.45 eV, as in HSE06. That is also its band gap.", "The transition across r²SCAN+rVV10's least direct gap, at Γ, is allowed: its Kane energy 2|p|²/m is 4.15 eV, as a mean over polarisations (3.5 across c and 5.4 along c). That is summed over the 3 transitions within about 0.03 eV of the lowest.", "The polarisations' onsets lie close together: their spread, from where one reaches 1 per μm to where all do, is 0.02 eV.", "Up to 12 eV, the mean ε₂, smoothed by 0.1 eV, has peaks of 2.3 at 6.9 eV, 4.9 at 9.1 eV and 4.7 at 9.6 eV."]}, "run_times": {"this_property": ["HSE06 single point with band energies (12 atoms, 3×3×3 k-mesh, bands at 6 k-points): 23 s on 16 vCPUs (Intel Xeon).", "r²SCAN+rVV10 single point with independent-particle optics (12 atoms, 48 k-points, 12-point k-mesh for the optics, 130 bands, k·p interpolation between the k-points): 76 s on 4 vCPUs (Intel Xeon).", "r²SCAN+rVV10 single point with independent-particle optics (12 atoms, 48 k-points, 1 k-point for the optics, 45 empty bands): 35 s on 4 vCPUs (Intel Xeon).", "Together these used 14 vCPU-minutes."]}}